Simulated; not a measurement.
{"formula": "Bi2(SO4)3", "space_group": "C2/c", "property": "lattice thermal conductivity", "of": {"temperature_K": 300}, "method": {"name": "the phonons' Boltzmann equation with three-phonon, four-phonon and isotope scattering, and wave-like tunnelling between branches, on forces from r²SCAN", "program": "The DFT code, phono3py 4.13 and FourPhonon 1.3, with our own scripts for the force constants", "known_error": "In our tests near 300 K, some in PBEsol, crystals that were too anharmonic for this method or had imaginary modes came out at 0.3 to 4 times the measured value."}, "notes": ["The crystal is taken as perfectly ordered, and any mixing of its elements on one kind of site, as in a solid solution, would usually lower the conductivity, and greatly if their masses differ widely.", "Wavevectors q are in the reciprocal axes of the conventional cell.", "The vibrations are calculated without spin–orbit coupling, which can shift them with such heavy atoms.", "The remaining notes are on the crystal's structure and ground state.", "With spin–orbit coupling a gap in r²SCAN is usually too narrow, so it needn't be nearer the real one than the gap without."], "caution": "Some of these results are doubtful; see the notes after them.", "structure": {"cell": {"a": 17.425, "b": 6.807, "c": 8.354, "beta": 101.54}, "sites": [["Bi", "8f", 0.1498, 0.1051, 0.0526], ["S", "4e", 0, 0.9294, 0.25], ["S", "8f", 0.189, 0.4088, 0.6937], ["O", "8f", 0.0214, 0.1907, 0.8993], ["O", "8f", 0.0694, 0.0558, 0.2439], ["O", "8f", 0.1424, 0.409, 0.1659], ["O", "8f", 0.1516, 0.2544, 0.5847], ["O", "8f", 0.1982, 0.3521, 0.8697], ["O", "8f", 0.2286, 0.056, 0.3262]], "relaxed_in": "r²SCAN", "starting_structure": "a calculated one from the Materials Project"}, "values": {"conductivity_W_per_m_K": null}, "ground_state": {"method": "r²SCAN", "program": "dft", "energy_above_hull_meV_per_atom": 0, "magnetic_order": "none"}, "notes_on_the_results": {"notes": ["The conductivity isn't settled, since the calculation gives its phonons a mean width of 8.2% of their frequencies, which is too wide for the method, whose limit is 8%. That width may be the method's error, since the crystal has stiff bonds, with phonons up to 1254 cm⁻¹, and where such bonds swing, as in a molecular ion, this method can overstate four-phonon scattering. Without four-phonon scattering, whose calculated rates are unsure once they are so high, the mean width would be 4.9%. The fitted force constants give no imaginary phonon.", "The solution itself came to 0.70 W/(m K), as a mean over directions. That and the figures below may be far off, and count as no values. In our tests, crystals that were too anharmonic mostly came out at 0.4 to 0.9 times their measured conductivities, but CuI at 4 times. The force constants were fitted to the forces in 70 randomly displaced supercells, with Born charges found by perturbation theory with r²SCAN.", "By direction, the solution came to 0.71 W/(m K) along a, 0.69 along b and 0.70 along c, and its principal values are 0.69, 0.69 and 0.73. The lowest lies along b.", "The heat capacity is 1.92 MJ/(m³ K). In displacements as large as classical thermal motion's, the cubic forces are 13% of the harmonic ones. The strongest bonds set that figure, which says little of a loosely held atom. Over all the modes, most of which carry little heat, the phonons' widths are on average 8.2% of their frequencies, and would be 4.9% without four-phonon scattering. Four-phonon collisions make 32% of the scattering of those that carry the heat.", "Half of the heat is carried by phonons below 35 cm⁻¹, and nine tenths below 236, in a spectrum that reaches 1254 and whose widest gap runs from 650 to 978. Half is carried by free paths of over 4.0 nm, in modes that hold 0.75% of the heat capacity. Half is carried by phonons that are faster than 1.8 km/s, and half by those that live longer than 2.3 ps. These medians follow whichever modes still carry the heat, so more scattering can raise them.", "By frequency, in steps of 100 cm⁻¹ from zero, the shares of the heat are 79, 9, 5, 0, 2 and 2%, with 4% above 600. By branch, counted from the lowest at each wavevector, the first 6 carry 26, 25, 8, 2, 3 and 1%, and the other 96 together 35%.", "These are the 8 modes with the largest shares of the heat on this mesh of 150 wavevectors, each with its number of equivalent wavevectors, its frequency, speed and lifetime, and their joint share: branch 1 at q = (1/3, 0, 0), ×2, 13 cm⁻¹, 1.9 km/s, 29 ps, 4.8%; branch 1 at q = (0, 0, 1/5), ×2, 19 cm⁻¹, 2.2 km/s, 14 ps, 4.2%; branch 2 at q = (1/3, 1/5, 0), ×4, 29 cm⁻¹, 2.7 km/s, 4.8 ps, 4.2%; branch 1 at q = (0, 1/5, 0), ×2, 17 cm⁻¹, 1.8 km/s, 14 ps, 3.7%; branch 3 at q = (1/3, 0, 0), ×2, 29 cm⁻¹, 4.1 km/s, 4.1 ps, 3.1%; branch 2 at q = (0, 1/5, 0), ×2, 21 cm⁻¹, 2.0 km/s, 9.3 ps, 3.1%; branch 2 at q = (1/3, 0, −1/5), ×2, 22 cm⁻¹, 2.1 km/s, 11 ps, 2.9%; branch 2 at q = (1/3, 0, 0), ×2, 16 cm⁻¹, 2.3 km/s, 11 ps, 2.6%. The modes nearest Γ also stand for the longer waves that the mesh misses, so their shares, and those of the lowest frequencies, depend on the mesh. The four-phonon rates are sampled at random, so the lifetime and share of a mode that is scattered mostly that way can be far off.", "It would be 30% higher without four-phonon scattering, the same with one isotope of each element, and the same by relaxation times, which treat every collision as resisting the flow. Tunnelling between modes gives 53% of it, or 0.37 W/(m K), which is left out of the shares of the heat above. Our own correction for the longest sound waves, which phono3py's mesh samples poorly, gives 8% of the conductivity. In grains of 100 nm, whose walls scatter every phonon, it is 0.67 W/(m K), or 96% as much. Of the heat in those grains, tunnelling aside, half is carried below 41 cm⁻¹ and nine tenths below 245, and the lowest three branches carry 55%. Tunnelling isn't calculated again for the mean values without four-phonon scattering, with one isotope of each element and in grains, but is held at 0.37 W/(m K).", "By the fitted force constants, the lowest optical mode at Γ is 33 cm⁻¹, with 73% of its kinetic energy on Bi and 26% on O; and the lowest mode of the waves that double the cell, at the zone-boundary point q = (1, 0, 0), is 28 cm⁻¹, moving the atoms mostly along b, with 68% of its kinetic energy on Bi and 22% on O. Under 40 cm⁻¹ the fit can be off by tens of cm⁻¹, and can hide a weak instability.", "At 300 K its phonons are strongly damped. Heat then also shifts their frequencies, which is left out, and can change the value by a third or more. The widths and the four-phonon share may be too high, and the conductivity too low, since the crystal has stiff bonds, with phonons up to 1254 cm⁻¹, and where such bonds swing, as in a molecular ion, this method can overstate four-phonon scattering.", "A separate calculation of its harmonic spectrum, by frozen waves, found no imaginary mode at its own wavevectors.", "The remaining notes are on the crystal's structure and ground state.", "Learned potentials relaxed some other structures of this formula and put them higher, and DFT didn't calculate them, so one may still be lower.", "Without spin–orbit coupling, a wide gap in r²SCAN of an oxide of Bi is typically within about 10% of the measured edge of absorption."]}, "run_times": {"this_property": ["Drawing of randomly displaced supercells: 4 s on 4 vCPUs (Intel Xeon).", "r²SCAN single point, 74 runs: from 11 s (102 atoms, 2 k-points) to 46 s (170 atoms, 4 k-points) on 16 vCPUs (AMD EPYC), summing to 27 min.", "r²SCAN DFPT permittivity and Born charges with their ground state (34 atoms, 30 k-points, further k-points of its own for the field's response): 26 s on 16 vCPUs (AMD EPYC).", "phono3py and FourPhonon, phonon Boltzmann transport with three-phonon scattering and randomly sampled four-phonon processes, after a fit of force constants to given forces (34 atoms, 150 three-phonon q-points): 14 min on 16 vCPUs (AMD EPYC).", "Together these used 11 vCPU-hours."]}}